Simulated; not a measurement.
{"formula": "C3H6N8", "space_group": "P-1", "property": "refractive index and optical absorption", "method": {"name": "r²SCAN+rVV10 by independent particles, moved to HSE06's gap, without excitons, local fields, phonons or spin–orbit coupling", "program": "dft", "known_error": "In our tests on three crystals of molecules or rare-gas atoms the refractive index was 6 to 9% too high, partly because their relaxed cells are denser than the measured ones."}, "notes": ["Local fields, which are strong in a molecule or a molecular ion, would lower the index most along its bonds, and can halve the birefringence.", "The onsets rest on HSE06's gap, which is too narrow in such crystals, and leave out excitons, which lower a real edge and so take back much of that error, or reverse it. In our two tests, that gap lay 0.3 and 0.4 eV above the measured edge of absorption.", "Coordinates of k are in the reciprocal axes of the conventional cell.", "The remaining notes are on the crystal's structure and ground state.", "In a crystal of molecules, the gap in r²SCAN+rVV10 was typically 35 to 45% narrower than by G₀W₀ in our tests."], "values": {"refractive_index_at_long_wavelengths": 1.8, "electronic_permittivity": 3.23, "refractive_index_at_589_nm": 1.83, "refractive_index_at_589_nm_by_polarisation": {"at 33° from b": 1.54, "at 5° from a": 1.92, "at 25° from c": 2.0}, "birefringence_at_long_wavelengths": 0.427, "birefringence_at_589_nm": 0.462, "abbe_number": 33, "onset_of_direct_absorption_at_1_per_μm_eV": 5.31, "onset_above_band_gap_eV": 0.04, "onset_of_direct_absorption_at_10_per_μm_eV": 5.36, "direct_absorption_at_589_nm_per_μm": 0, "efficiency_of_an_ideal_solar_cell_0.5_μm_thick_by_direct_absorption_percent": 0.0}, "structure": {"cell": {"a": 6.129, "b": 6.952, "c": 7.858, "alpha": 78.02, "beta": 68.63, "gamma": 63.84}, "sites": [["C", "2i", 0.0259, 0.1654, 0.2531], ["C", "2i", 0.2319, 0.2941, 0.7869], ["C", "2i", 0.3226, 0.247, 0.0433], ["H", "2i", 0.1736, 0.292, 0.5467], ["H", "2i", 0.2051, 0.953, 0.5414], ["H", "2i", 0.2391, 0.746, 0.1954], ["H", "2i", 0.2849, 0.8753, 0.7415], ["H", "2i", 0.4296, 0.3466, 0.5293], ["H", "2i", 0.4308, 0.4934, 0.2126], ["N", "2i", 0.0446, 0.2464, 0.9117], ["N", "2i", 0.109, 0.2171, 0.0704], ["N", "2i", 0.1909, 0.159, 0.3287], ["N", "2i", 0.1957, 0.8598, 0.6613], ["N", "2i", 0.2607, 0.3388, 0.6088], ["N", "2i", 0.3864, 0.2123, 0.1918], ["N", "2i", 0.3909, 0.6454, 0.2401], ["N", "2i", 0.4012, 0.3025, 0.8607]], "relaxed_in": "r²SCAN+rVV10", "starting_structure": "a measured one from the Crystallography Open Database"}, "ground_state": {"method": "r²SCAN+rVV10", "program": "dft", "energy_above_hull_meV_per_atom": 246, "magnetic_order": "none"}, "notes_on_the_results": {"notes": ["Every transition is moved up by 0.94 eV, which makes the least direct gap 5.29 eV, as in HSE06. The band gap in HSE06 is 5.27 eV, and without phonons nothing is absorbed between the two.", "The transition across r²SCAN+rVV10's least direct gap, at a point near k = (0.55, 0.47, 0.37), is weak: its Kane energy 2|p|²/m is 0.06 eV, as a mean over polarisations. The first transition at that point whose mean Kane energy is 1 eV or more lies 0.23 eV higher. But absorption is strong just above that gap, so the transition across the least direct gap doesn't describe the edge.", "Some polarisation reaches 1 per μm at 5.30 eV, and at 5.72 eV all of them do, a spread of 0.43 eV. The first polarisation lies at 28° from a and the last at 36° from b, 85° apart.", "Up to 12 eV, the mean ε₂, smoothed by 0.1 eV, has peaks of 2.1 at 5.5 eV, 9.1 at 6.3 eV and 2.3 at 9.9 eV."]}, "run_times": {"this_property": ["HSE06 single point with band energies (34 atoms, 18 k-points, bands at 8 k-points): 15 s on 16 vCPUs (AMD EPYC).", "r²SCAN+rVV10 single point with independent-particle optics (34 atoms, 75 k-points, 133 bands, k·p interpolation between the k-points): 23 s on 16 vCPUs (AMD EPYC).", "r²SCAN+rVV10 single point with independent-particle optics (34 atoms, 75 k-points, 1 k-point for the optics, 49 empty bands): 17 s on 16 vCPUs (AMD EPYC).", "Together these used 15 vCPU-minutes."]}}